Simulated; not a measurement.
{"formula": "Cu3Al", "space_group": "Pm-3m", "property": "dilute substitutional solute", "of": {"solute": "W"}, "method": {"name": "r²SCAN supercell, relaxed in a fixed cell and corrected for its strain", "program": "dft", "known_error": "In pure non-magnetic metals, plain r²SCAN missed 22 measured heats of solution by 0.13 eV on average and up to 0.5, 32 changes of volume by 0.6 Å³ and up to 3.8, with transition metals' the worst, and 18 bindings with a vacancy by 0.07 eV and up to 0.2, and all three heats at saturation were 0.3 to 0.7 eV too high; no compound was checked."}, "notes": ["One atom of W took the place of one of Cu or Al in a supercell of 64 atoms that repeats every 10.3 Å, and the atoms were relaxed in the fixed cell. Each of two unlike sites was calculated.", "No site between the atoms was calculated. Each relaxation kept its starting symmetry, so a lower form with less would have been missed. Zero-point motion and the entropy of vibrations are left out."], "values": {"replaces": "Cu", "heat_of_solution_from_its_element_eV": 1.68, "chemical_potential_of_the_replaced_atom_for_that_heat_from_its_element_eV": -0.06, "heat_of_solution_at_saturation_eV": 1.68, "change_of_volume_Å3_per_solute_atom": 5.9}, "structure": {"cell": {"a": 3.642}, "sites": [["Cu", "3c", 0, 0.5, 0.5], ["Al", "1a", 0, 0, 0]], "relaxed_in": "r²SCAN", "starting_structure": "an ordered model of a disordered alloy, made by putting other elements into a structure from the Materials Project or the Crystallography Open Database and relaxing it with the learned potential PET-OMat"}, "ground_state": {"method": "r²SCAN", "program": "dft", "energy_above_hull_meV_per_atom": 11, "magnetic_order": "none"}, "notes_on_the_results": {"notes": ["Its heat of solution on Cu is 1.68 eV, counted from bcc W (space group Im-3m). That is for the growth of the host that favours the solute most, with a chemical potential, counted from the element at 0 K, of −0.06 eV for Cu, in equilibrium with solid Cu₉Al₄ from the Materials Project. It would be 2.29 eV on Al, in the growth that favours each. None of the compounds of W that were calculated would form first in that growth, so the heat at saturation is the same. The higher that is, the less dissolves.", "Relaxing moves the nearest atoms: 8 Cu by 0.05 Å outwards on average; 4 Al by 0.05 Å outwards on average. By the cell's stress and the host's bulk modulus, each atom of W would swell the crystal by 5.9 Å³, or 49% of a mean atom's volume. For the fixed cell's strain, 0.01 eV has been taken off its energy there. The W has next to no moment.", "The remaining notes are on the crystal's structure and ground state.", "The crystal lies 11 meV per atom above another structure of this formula, one from the Materials Project in space group Pmmn."]}, "run_times": {"this_property": ["Choice of a supercell: 3 s on 16 vCPUs (AMD EPYC).", "r²SCAN single point, 3 runs (4 atoms, 3,456 k-points): 7 to 11 s each on 4 vCPUs (AMD EPYC), summing to 27 s.", "r²SCAN single point, 4 runs (64 atoms): from 35 s (3×3×3 k-mesh, spin-polarised) to 89 s (6×6×6 k-mesh) on 16 vCPUs (AMD EPYC), summing to 3.5 min.", "r²SCAN relaxation in a fixed cell, 4 runs (64 atoms, 3×3×3 k-mesh, 4 steps): 25 to 38 s each on 16 vCPUs (AMD EPYC), summing to 2.0 min.", "Together these used 91 vCPU-minutes.", "Its runs, timed or not, include those on the perfect crystal, but not any shared ones behind its elements' energies and its competing phases."]}}